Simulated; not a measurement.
{"material": "amorphous Ge₅₆Ti₄₄ oxide", "nominal_atomic_percent": {"Ge": 18.67, "O": 66.67, "Ti": 14.67}, "how_its_cells_were_made": "The learned potential PET-MAD-S 1.6 cooled 6 melts of about 102 atoms (starting temperature 3200 to 3900 K) at 70 to 86 K/ps, with its pressure corrected to DFT's, to 45% of their starting temperature, and then to 300 K in a few ps. VASP, in r²SCAN+rVV10 without spin, then relaxed each glass's atoms and volume at 0 K. Springs kept the hot anions from pairing. So fast a quench leaves more disorder than a real glass has, and the composition may really crystallise or unmix.", "cell": "Number 5 of 6. One cell's values scatter about the glass's.", "atoms_in_the_cell": {"Ge": 19, "O": 68, "Ti": 15}, "structure": {"method": "A learned potential's quench, last relaxed in r²SCAN+rVV10 by our DFT code.", "cubic_cell_side_angstrom": 11.107, "positions_angstrom": {"Ge": [[2.65, 6.21, 2.42], [9.96, 7.44, 7.88], [0.81, 9.62, 6.82], [10.68, 0.09, 10.22], [7.17, 6.93, 1.87], [4.02, 8.42, 0.38], [0.93, 5.56, 4.73], [6.53, 8.87, 6.75], [6.34, 4.41, 8.28], [7.11, 10.07, 1.05], [8.25, 0.25, 8.07], [11.08, 2.71, 3.26], [9.6, 4.33, 8.28], [6.94, 4.85, 5.46], [1.26, 3.84, 7.53], [9.32, 10.51, 3.25], [5.47, 1.44, 8.14], [6.3, 2.23, 1.04], [9.86, 1.03, 5.69]], "O": [[3.4, 5.54, 10.62], [8.41, 6.48, 3.03], [10.74, 6.7, 4.37], [10.32, 5.76, 7.55], [9.67, 2.51, 2.27], [10.1, 7.48, 1.26], [1.06, 6.29, 1.73], [9.29, 8.16, 6.48], [9.83, 4.93, 1.24], [3.89, 7.22, 1.82], [10.77, 3.15, 7.77], [5.85, 5.18, 6.81], [3.03, 7.45, 8.36], [5.05, 3.42, 0.5], [1.6, 5.01, 8.75], [4.1, 0.62, 8.82], [9.4, 10.64, 9.17], [2.31, 2.48, 7.69], [4.61, 3.02, 4.39], [0.11, 4.48, 3.52], [5.26, 3.1, 8.66], [5.71, 0.31, 3.74], [6.66, 7.8, 8.15], [3.4, 4.54, 2.21], [6.11, 0.46, 0.94], [9.27, 8.88, 3.77], [5.57, 1.27, 6.43], [9.67, 4.48, 10.04], [1.37, 2.48, 2.23], [6.04, 5.57, 1.68], [5.42, 7.35, 10.95], [4.32, 9.75, 1.47], [1.52, 4.59, 5.99], [4.89, 9.37, 6.9], [2.34, 8.02, 10.95], [10.84, 10.95, 6.52], [8.68, 0.51, 4.48], [7.64, 10.19, 6.95], [0.29, 6.84, 10.29], [6.91, 8.1, 5.24], [3.9, 1.59, 1.88], [8.6, 10.76, 1.67], [7.23, 9.38, 10.56], [11.05, 9.84, 0.14], [10.94, 2.2, 4.94], [2.47, 2.48, 10.63], [0.29, 8.43, 8.04], [2.43, 6.24, 4.15], [8.97, 7.27, 9.33], [5.89, 5.38, 4.14], [1.12, 8.96, 5.24], [6.46, 2.81, 2.69], [2.84, 10.84, 3.74], [11.02, 11.02, 3.24], [6.76, 8.64, 2.09], [6.91, 0.9, 8.99], [1.06, 0.36, 9.37], [8.39, 5.75, 5.55], [10.29, 1.68, 10.84], [4.25, 9.36, 9.94], [7.91, 6.73, 0.27], [6.29, 5.43, 9.69], [8.86, 1.52, 7.03], [7.98, 3.9, 7.93], [7.73, 2.77, 0.19], [7.27, 3.15, 5.21], [1.41, 8.79, 2.29], [2.29, 10.15, 7.52]], "Ti": [[5.98, 1.89, 4.76], [10.3, 6.13, 2.56], [1.31, 9.9, 3.69], [9.45, 3.07, 0.53], [4.3, 11.08, 2.69], [3.68, 9.19, 8.25], [9.75, 6.26, 10.86], [0.67, 8.27, 0.71], [2.48, 1.43, 9.14], [8.62, 7.52, 4.91], [2.86, 2.85, 1.25], [5.1, 5.35, 0.01], [7.01, 7.7, 9.9], [2.15, 6.5, 9.59], [5.17, 4.16, 3.06]]}}, "density": {"method": "The volume that VASP's r²SCAN+rVV10 gave after the learned potential's quench.", "known_error": "It was 4% from the measured density (root mean square) in 45 oxide glasses and dense films.", "g_per_cm3": 3.86}, "thermal_conductivity": {"method": "Calculated by the harmonic theory of Allen and Feldman, in r²SCAN+rVV10 without spin, by our plane-wave PAW DFT code. That relaxed the cell's atoms again at its volume, to 0.003 eV/Å, and found its force constants by perturbation theory, at 500 eV and Γ. They were interpolated to 4×4×4 wavevectors, with the long-ranged forces of the Born charges. A mode's diffusivity sums its couplings to the others by the heat flux, and we gave that sum's delta function a Gaussian's standard deviation of 1.1 meV, which is four spacings of the lower half of the modes. The modes have Bose–Einstein statistics, and the structure is frozen at every temperature. Anharmonicity, the long free paths of sound waves, any electrons' heat and a film's interfaces are left out.", "known_error": "It usually reads low, and it failed its check on films. For about 55 bulk oxide glasses at room temperature, it gave a median 0.8 of the measured value, and 0.65 to 1.1 for eight in ten. About a quarter of those were measured as diffusivities, which we multiplied by our own heat capacities. For 19 oxide and nitride films the median was 0.8 too, but that range was 0.5 to 1.6, and it predicted the changes between one laboratory's films no better than assuming none. In–Zn and In–Ga–Zn oxides read 0.45 to 0.75, and no oxide of Hf or Zr could be checked. Other temperatures are nearly unchecked, and the cold values can be much lower still, as Si₃N₄'s was at 100 K.", "cautions": ["Some of these results are doubtful; see the notes after them."], "at_300_k_w_per_m_k": 0.804, "along_x_y_and_z_at_300_k_w_per_m_k": [0.791, 0.82, 0.8], "by_temperature_w_per_m_k": {"100 K": 0.45, "150 K": 0.593, "200 K": 0.688, "250 K": 0.754, "300 K": 0.804, "400 K": 0.869, "500 K": 0.908, "600 K": 0.932}, "notes_on_the_results": {"cautions": ["In this cell, some interpolated modes away from Γ are imaginary, and are left out."]}}, "dielectric_response": {"method": "Perturbation theory in r²SCAN+rVV10 by our DFT code, on a shifted 2×2×2 mesh, with the ions' part from the harmonic modes at Γ. One soft mode can dominate that part in a cell.", "known_error": "These weren't themselves checked against measurements. In 356 oxide cells both constants were a median 2% above those of a method in VASP, whose static constant erred by about 25% against measured oxides. That one was 1.6 to 1.8 times too high for five of nine films with much La or Zr, and only 0.4 to 0.6 of the four highest measured constants, those of Nb₂O₅, SrTa₂O₆, LaLuO₃ and a bismuth borate.", "electronic_dielectric_constant": 3.65, "static_dielectric_constant": 10.9, "mean_born_charges_e": {"Ge": 3.79, "O": -2.06, "Ti": 4.52}}, "run_times": ["r²SCAN+rVV10 relaxation, perturbation theory with a field and Allen–Feldman sums in our DFT code (102 atoms): 589 s on 16 vCPUs (AMD EPYC)."]}